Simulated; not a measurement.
{"formula": "ScMgNi", "space_group": "Cmcm", "property": "optical response and colour of a metal", "method": {"name": "r²SCAN", "program": "dft", "known_error": "In our tests on 21 metals, its reflectance near 633 nm missed the measured one by 4 percentage points in the median, but by 19 to 28 in copper, TiN and AuAl₂, and in an earlier test by 38 in VN."}, "notes": ["The spectrum is that of independent particles, without local fields or spin–orbit coupling. The free electrons' damping isn't calculated, but taken as 0.1 eV. The transitions between bands are smeared by 0.1 eV, and their lifetimes, which would smooth peaks and dips, are left out.", "A reflectance is a flat surface's at normal incidence, and the colour is that of its mirror reflection in daylight. They and ε are means over polarisations. The film is free-standing and has that mean ε, and the sunlight is AM1.5G. The sphere is far smaller than the wavelength, and a value for a range is a mean over photon energy. The dip is the lowest clear local minimum from 390 to 750 nm, and its place is only rough.", "The lowest plasmon is taken as the first energy at which ε₁ rises through zero with an ε₂ under 2, or under 5 if that zero is sharp. The strongest peak of energy loss can lie far higher. Over 8 eV ε₁ often grazes zero, so the plasmon can be many eV wide, and another zero could have counted. Its energy hasn't been tested against measurement."], "structure": {"cell": {"a": 3.356, "b": 17.575, "c": 3.779}, "sites": [["Sc", "4c", 0, 0.0825, 0.25], ["Mg", "4c", 0, 0.3016, 0.25], ["Ni", "4c", 0, 0.456, 0.25]], "relaxed_in": "r²SCAN", "starting_structure": "a calculated one, made by putting other elements into a structure from the Materials Project or the Crystallography Open Database and relaxing it with the learned potential PET-OMat"}, "values": {"unscreened_plasma_energy_of_free_electrons_eV": 4.57, "least_unscreened_plasma_energy_over_polarisations_eV": 4.1, "polarisation_of_plasmon_and_onset": "along c", "lowest_plasmon_eV": 12.29, "interband_onset_eV": null, "reflectance_percent": {"450 nm": 56, "550 nm": 60, "633 nm": 64, "650 nm": 64}, "permittivity_at_633_nm": {"ε1": -8.8, "ε2": 19}, "dip_in_reflectance": {"wavelength_nm": 400, "reflectance_percent": 49}, "interband_ε2": {"0.5 eV": 50, "0.75 eV": 41, "1 eV": 33, "1.25 eV": 34, "1.5 eV": 26, "2 eV": 18, "3 eV": 10, "5 eV": 4.0}, "plasmonic_quality_−ε1/ε2_at_633_nm": 0.47, "colour_CIELAB": {"L*": 82, "a*": 2, "b*": 5, "C*": 5}, "sunlight_absorbed_by_an_opaque_piece_percent": 36, "daylight_through_a_10_nm_film_percent": 27, "width_of_hyperbolic_range_eV": 0.0, "absorption_of_a_small_sphere_in_water_um2_per_um3": {"400 to 700 nm": 20, "700 to 1350 nm": 4.7}, "mean_interband_ε2_from_800_to_2500_nm": 36}, "ground_state": {"method": "r²SCAN", "program": "dft", "energy_above_hull_meV_per_atom": 5, "magnetic_order": "none"}, "notes_on_the_results": {"notes": ["The free electrons' plasma energy is 4.57 eV (4.6 along a, 4.1 along b and 5.0 along c). The plasmon is given for light polarised along c, where the crystal conducts best. With the transitions between bands, the lowest plasmon lies at 12.29 eV, where that polarisation's ε₁ rises through zero and ε₂, with the free electrons' part, is 0.43.", "For light polarised along c, the ε₂ of the transitions between bands is already over 1 at 0.3 eV, the lowest energy that is looked at, so no onset is given. A clear window, in which it stays under 1 just above the plasmon, is looked for only where the plasmon lies under 5 eV.", "At 633 nm, depending on the polarisation, it reflects 67% along a, 61% along b and 62% along c, a contrast of 6 points.", "The absorption of a small sphere of it in water has no strong, clear peak between 0.5 and 5 eV, but rises to 132 μm² per μm³ by 5 eV. The sphere's plasmon needs ε₁ near −3.5 and a small ε₂.", "From 3.07 eV to 3.44 eV, ε₁ is negative for one polarisation and positive for another. But to count as hyperbolic it has to be larger in size than ε₂ in both, and no such range is 0.05 eV wide. Within that stretch it comes nearest at 3.28 eV, where ε is −3.6 + 9.4i along a, 2.9 + 11i along b and −7.7 + 12i along c."]}, "run_times": {"this_property": ["r²SCAN single point with independent-particle optics (6 atoms, 560 k-points, 53 empty bands): 11 min on 4 vCPUs (AMD EPYC)."]}}